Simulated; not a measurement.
{"film": "amorphous Ga–Zn oxide (Ga:Zn = 2:1)", "defect": "one H in an oxygen vacancy", "series": "Single H atoms in oxygen vacancies in amorphous Ga–Zn oxide (Ga:Zn = 2:1), from site to site", "method": "Plane-wave PAW DFT in our DFT code, at the one k-point (¼, ¼, ¼) and at the film's own fixed lattice. r²SCAN found the structures, with the middle of a smooth cutoff at 330 eV in the searches and then at 540 eV. HSE06, DD-PBE0 and HISS are single points at those structures, at 510 eV. DD-PBE0 has 1/ε∞ = 0.313 of exact exchange, by the film's calculated ε∞, and HISS is a double range-separated hybrid. An even number of electrons was relaxed without spin, and then tested for a lower magnetic state in r²SCAN, but in the hybrids only at saddles with a narrow gap. \"HSE06, relaxed\" is no single point, but has each structure converged again in HSE06. At each charge DFT relaxed starting structures about the site, and for a full shell that stayed there a learned potential proposed more. The lowest form at the site was taken, which needn't be the lowest in the cell. Where hops were searched, it then settled, step by step, into any lower minimum that it reaches with its electrons kept, either over less than 0.2 eV or, if that minimum is no hop away, by a way no higher than its lowest hop. Values are for the settled form unless they say otherwise. Only forms with the H on metal were searched, and a hydroxyl beside trapped electrons may lie lower. Further electrons count as the defect's if a metal within 4.2 Å of the H has a good share of them, so their trap may be a new bond beside it. Some starts at −1 moved metals or an O by 1 to 3 Å to make room for one, and how fast such a form arises is unknown. The learned potential followed up only the first round of those starts, and only where that gave a new or lower form. A formation energy has the Fermi level at the conduction edge, counts O from ½O₂ and H from ½H₂ at rest, and has Kumagai and Oba's correction for a charge's images. A level (q/q′) is the Fermi level at which those charges tie. Levels are counted from the same method's conduction edge in the perfect cell, with its atoms at rest, so a negative one is in the gap and a positive one in the band. That edge is at Γ, from a 2×2×2 mesh. Electrons that spread over more than a quarter of the atoms are the band's, and give no value. Atoms' shares and charges, lengths and harmonic wavenumbers are r²SCAN's. A free energy adds the ideal gas and three modes for each atom that comes or goes, and no other change in the film's vibrations or edges. To see whether the glass itself had relaxed, each full shell's form was undone, with any missing O put back in the best of up to 25 holes. A form one hop away wasn't, and may include such a gain. It's the end of one of the lowest few hops, and others may end lower. In, Ga and Zn count as bonded to O within 2.65, 2.35 and 2.5 Å, and to H within 2.45, 2.2 and 2.25. A bond to O is broken or made if it passes that by 0.15 Å on both sides. Coordinates are in Å from the O, the vacant site, the H or the middle of two H.", "film's_making": "The film is modelled by 8 cubic, periodic and stoichiometric cells of 168 atoms, with no surface and no hydrogen of their own. A learned potential cooled each from a melt, at 10 K/ps from 1,900 to 700 K, at no pressure. r²SCAN relaxed the cells to zero pressure, though a cube keeps a shear stress of about 1 GPa, and aged them: it put a vacancy (neutral, and +2) or a proton at each O, or a hydride beside each metal atom, relaxed, undid that and relaxed again, and kept any form that was over 0.04 eV lower with no O–O or metal–metal bond. A wider search can still find lower ones. A sputtered or ALD film isn't made so, and its structure may differ.", "known_errors": "At 34 sites r²SCAN's search was repeated with twice the effort and another seed. Of their 60 forms, 49 kept their energy within 0.05 eV. Seven came out lower, by up to 0.4 eV (about 30% of r²SCAN's gap), and four higher, by up to 0.75. Forms in five compositions were relaxed again in cells eight times as large, in r²SCAN at the lower cutoff and with no new search. Some bare vacancies then gave their electrons to the band, and fell by 0.4 to 1.5 eV (30% of r²SCAN's gap or more), so the small cell can hold forms that a film wouldn't. They were all three neutral ones whose filled level lay within 0.3 eV of the conduction edge, three of 13 from there to 0.7, and seven of nine at +1 within 0.6, but none of 13 deeper forms. With electrons kept at the defect, 39 levels moved by 0.05 eV (root mean square; 4% of that gap), and 81 formation energies by 0.06, but 20 others, in which more than five atoms move over 0.5 Å, by 0.18 (15%). At the same structures, 16 r²SCAN levels differed in VASP by 0.04 eV, and 40 formation energies by 0.07 (root mean squares; 3 and 5% of the gap). From each method's conduction edge, 29 levels lay on average 0.57 eV higher in r²SCAN than in the RPA with G₀W₀'s edge, and 0.40 higher in HSE06 (19 and 14% of G₀W₀'s gap). DD-PBE0's and HISS's differed from the RPA's by 2 and 5% of it (root mean squares), though their gaps are 17% wider. Those tests were made before starts that rearrange the film were added at −1. With about twice the starts, that form's energy then stayed within 0.05 eV at 11 of 16 sites, fell at two, by up to 0.7 eV (about half of r²SCAN's gap), and rose at three, by up to 0.5. In cells eight times as large, 20 forms with two electrons trapped beside one H were relaxed again too. Five of the nine whose filled level lay over r²SCAN's conduction edge or within 0.3 eV of it gave them to the band, but none of 11 deeper ones. With their electrons kept, their levels moved by 0.05 eV (root mean square; 3% of r²SCAN's gap). ", "lab_check": "We found no measured thermodynamic level or formation energy of this defect in an amorphous film, so those and their trends with composition are unchecked. In crystalline ZnO, r²SCAN makes H on an O site a shallow donor, as is observed. Five of hydrogen's harmonic wavenumbers in crystalline ZnO and In₂O₃ were 5.3% from measured ones in r²SCAN (root mean square, with the stretches' anharmonicity taken out), which just misses our bar of 5%. This defect's two were 8% low and 5% high. HSE06's gap of amorphous InGaZnO₄ is 21% under measured ones, and DD-PBE0's and HISS's are 8 to 9% over.", "cell": {"atoms": "Ga48 Zn24 O96", "side_Å": 12.77, "film's_density_g/cm³": 5.08}, "site": "cell 2, site 149 (Ga3), an O that was chosen at random, apart from its cell's others", "that_O_in_the_perfect_film": {"its_metals_(and_how_many_O_each_has)": "Ga at 1.89 Å (4 O), Ga at 1.93 Å (4 O), Ga at 1.96 Å (5 O)", "Bader_charge_e": -1.35, "electron's_potential_energy_over_the_mean_at_O_eV": -0.12, "atoms_within_3.5_Å_xyz": "O 0.00 0.00 0.00; Ga -0.68 1.72 0.38; Ga 1.11 -0.51 -1.50; Ga -1.10 -1.45 0.74; Ga 1.78 -0.97 1.27; O 1.93 -1.78 -0.46; O 0.27 -1.59 2.12; O 0.01 2.56 -1.12; O -2.65 -1.01 -0.27; O -0.21 -0.82 -2.72; O 2.42 0.73 1.52; O -2.52 1.60 0.45; O 0.04 2.39 1.91; O -0.79 -3.01 -0.20; Zn -2.18 -0.79 -2.09; O 2.30 0.72 -2.13; O -2.28 -1.02 2.29"}, "cell's_gap_eV": {"r²SCAN": 1.55, "HSE06": 2.74, "DD-PBE0": 4.08, "HISS": 3.7, "HSE06, relaxed": 2.79}, "calculated_static_permittivity_in_the_correction": 10.4, "charges": [{"charge": "+1", "starting_structures": "28", "hydrogen_is": "H on metal", "hydrogen": [{"nearest_O_Å": 2.603, "its_metals": "Ga at 1.61 Å (4 O)", "Bader_charge_e": -0.46}], "from_the_chosen_site_Å": 0.42, "film's_change": {"furthest_move": "Zn by 1.15 Å", "move_over_0.5_Å": "4 Zn, 3 Ga and 4 O", "bonds_broken": "1 Ga–O and 5 Zn–O", "bonds_made": "4 Ga–O and 4 Zn–O"}, "atoms_within_3.5_Å_xyz": "H 0.00 0.00 0.00; Ga -0.75 -1.30 0.57; Ga -0.65 2.28 0.43; O 0.67 -1.54 1.98; Ga 2.18 -1.04 1.07; O -2.50 -1.13 -0.22; O -2.32 1.54 0.22; O 0.33 2.54 -1.12; O 2.25 -1.82 -0.61; O -0.46 -2.94 -0.23; O 0.24 2.24 2.00; O 2.72 0.69 1.19; O -1.87 -0.99 2.24; Ga -3.05 0.05 1.10; Ga 2.36 -0.93 -2.15; O 0.80 -1.55 -2.89; Zn 0.85 -3.02 -1.51", "H's_wavenumbers_cm⁻¹": [1709, 799, 607], "formation_energy_eV": {"r²SCAN": 3.46, "HSE06": 3.61, "DD-PBE0": 4.18, "HISS": 4.17, "HSE06, relaxed": 3.63}, "of_which_the_images'_correction_in_r²SCAN_eV": 0.06, "a_lower_form_one_hop_away": {"hop": "H moves among the metals", "barrier_in_r²SCAN_eV": 1.68, "formation_energy_eV": {"r²SCAN": 3.35, "HSE06": 3.55, "DD-PBE0": 4.18, "HISS": 4.29, "HSE06, relaxed": 3.58}}, "to_add_for_a_free_energy_eV": {"note": "Those two gases can't be in equilibrium together. In H₂, water sets a far lower potential for O, which wasn't calculated."}}, {"charge": "0", "starting_structures": "10, of which 8 gave electrons to the conduction band and 1 trapped their charge elsewhere in the film", "hydrogen_is": "H on metal", "hydrogen": [{"nearest_O_Å": 2.792, "its_metals": "Ga at 1.58 Å (3 O)", "Bader_charge_e": -0.45}], "trapped_electrons": {"of_the_highest_filled_level": "Ga with 3 O has 30% (and gains 0.54 e), Zn with 3 O has 10% (and gains 0.13 e)", "closest_of_those_metals": "Ga–Zn at 2.69 Å, against 2.95 in the perfect film"}, "from_the_chosen_site_Å": 0.71, "film's_change": {"furthest_move": "O by 1.47 Å", "move_over_0.5_Å": "2 O, 1 Zn and 1 Ga", "bonds_broken": "1 Ga–O and 1 Zn–O", "bonds_made": "1 Ga–O and 1 Zn–O"}, "trapped_electrons'_Kohn–Sham_level_eV": {"r²SCAN": -0.54, "HSE06": -1.25, "DD-PBE0": -2.45, "HISS": -1.91, "HSE06, relaxed": -1.19}, "formation_energy_eV": {"r²SCAN": 5.34, "HSE06": 5.33, "DD-PBE0": 5.41, "HISS": 5.63, "HSE06, relaxed": 5.33}}, {"charge": "−1", "starting_structures": "53, of which 33 gave electrons to the conduction band, 2 trapped their charge elsewhere in the film and 1 went to another place or bonding", "hydrogen_is": "H on metal", "hydrogen": [{"nearest_O_Å": 2.575, "its_metals": "Ga at 1.62 Å (4 O)", "Bader_charge_e": -0.48}], "trapped_electrons": {"of_the_highest_filled_level": "Ga with 3 O has 11% (and gains 0.70 e), Ga with 3 O has 10% (and gains 0.54 e)", "closest_of_those_metals": "Ga–Ga at 2.42 Å, against 3.07 in the perfect film"}, "from_the_chosen_site_Å": 0.48, "film's_change": {"furthest_move": "O by 1.96 Å", "move_over_0.5_Å": "4 O, 1 Zn and 2 Ga", "bonds_broken": "2 Ga–O and 1 Zn–O", "bonds_made": "3 Ga–O and 1 Zn–O"}, "atoms_within_3.5_Å_xyz": "H 0.00 0.00 0.00; Ga -0.67 -1.41 0.45; Ga -0.72 2.21 0.41; O 0.66 -1.58 1.93; O -2.27 -1.16 -0.66; Ga 2.18 -1.07 1.03; O 2.14 -1.65 -0.71; O -2.39 1.49 0.11; O 0.28 2.59 -1.07; O 0.13 2.09 2.01; Ga 2.10 -0.38 -2.04; O -1.95 -1.13 1.94; Zn -1.55 -0.92 -2.40; O -0.33 -3.03 -0.39; Ga -3.04 -0.15 0.68; O 2.80 0.63 1.25; O 0.50 -1.26 -2.88; Ga 1.87 2.02 -1.91; Zn -0.34 -0.53 3.39", "H's_wavenumbers_cm⁻¹": [1640, 846, 648], "trapped_electrons'_Kohn–Sham_level_eV": {"r²SCAN": -1.48, "HSE06": -2.37, "DD-PBE0": -3.59, "HISS": -3.1, "HSE06, relaxed": -2.35}, "formation_energy_eV": {"r²SCAN": 4.68, "HSE06": 4.25, "DD-PBE0": 3.79, "HISS": 4.24, "HSE06, relaxed": 4.23}, "of_which_the_images'_correction_in_r²SCAN_eV": 0.12, "to_add_for_a_free_energy_eV": {"note": "Those two gases can't be in equilibrium together. In H₂, water sets a far lower potential for O, which wasn't calculated."}}], "level_(+1/−1)_from_the_conduction_edge_eV": {"r²SCAN": 0.61, "HSE06": 0.32, "DD-PBE0": -0.2, "HISS": 0.04, "HSE06, relaxed": 0.3}, "that_level_with_the_lower_forms_one_hop_away_eV": {"r²SCAN": 0.67, "HSE06": 0.35, "DD-PBE0": -0.2, "HISS": -0.02, "HSE06, relaxed": 0.32}, "stable_charge_at_the_conduction_edge,_before_any_hop": {"r²SCAN": "+1", "HSE06": "+1", "DD-PBE0": "−1", "HISS": "+1", "HSE06, relaxed": "+1"}, "those_methods_agree_on_it": false, "formation_energy_of_this_site's_vacancy_with_no_H,_before_any_settling_elsewhere,_by_charge_eV": {"+2": {"r²SCAN": 3.47, "HSE06": 3.83, "DD-PBE0": 5.06, "HISS": 5.06, "HSE06, relaxed": 3.86}, "0": {"r²SCAN": 4.3, "HSE06": 4.18, "DD-PBE0": 4.34, "HISS": 4.66, "HSE06, relaxed": 4.18}}, "energy_of_filling_it_from_H₂,_for_each_H,_with_electrons_at_the_conduction_edge_eV": {"from charge 0 to +1": {"r²SCAN": -0.84, "HSE06": -0.57, "DD-PBE0": -0.16, "HISS": -0.48, "HSE06, relaxed": -0.54}, "from charge +2 to +1": {"r²SCAN": -0.01, "HSE06": -0.22, "DD-PBE0": -0.88, "HISS": -0.89, "HSE06, relaxed": -0.23}}, "notes": ["At charge +1, the film doesn't go back once the defect is undone, but in r²SCAN stays 0.26 eV over where it began.", "At charge 0, in r²SCAN, the highest filled level lies over the conduction edge or within 0.6 eV of it, so in a larger cell the band may take its electrons.", "At charge −1, a start whose charge was trapped further off, and so doesn't count as this defect's, lay 0.4 eV lower in the search.", "In HISS, the other charge is the stable one after that hop."], "note_on_the_runs": "A run of rough relaxations has up to four, with the time of all and the steps of the longest.", "run_times": ["rough r²SCAN relaxations of a search, in our DFT code, 49 runs (168 atoms): 57 to 1,663 s each on 4 vCPUs (AMD EPYC, AMD EPYC 9755, Intel Xeon).", "relaxations with a learned potential, and not DFT (168 atoms): 7 s on one shared H100.", "r²SCAN relaxation and single point, in our DFT code, 5 runs (168 atoms): 152 to 1,926 s each on 8 vCPUs (AMD EPYC, AMD EPYC 9755, Intel Xeon).", "single points in HSE06, DD-PBE0, HISS, with the search for lower states, in our DFT code, 3 runs (168 atoms): 36 to 144 s each on one H100.", "HSE06 relaxation and single point, in our DFT code, 3 runs (168 atoms): 21 to 61 s each on one H100.", "r²SCAN force constants by finite differences, in our DFT code, 3 runs (168 atoms): 259 to 383 s each on 8 vCPUs (AMD EPYC 9755, Intel Xeon).", "the molecule O₂ in each method, in our DFT code (2 atoms): 43 s on one H200.", "the molecule H₂ in each method, in our DFT code (2 atoms): 56 s on one H200.", "single points in HSE06, DD-PBE0, HISS, with the search for lower states, in our DFT code (168 atoms): 1,977 s on 16 vCPUs (Intel Xeon).", "HSE06 relaxation and single point, in our DFT code (168 atoms): 327 s on 16 vCPUs (AMD EPYC).", "single points in r²SCAN, HSE06, DD-PBE0, HISS, with the search for lower states, in our DFT code (168 atoms): 2,506 s on 32 vCPUs (AMD EPYC).", "single points in HSE06, with the search for lower states, in our DFT code (168 atoms): 42 s on one H100."]}